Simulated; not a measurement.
{"formula": "YbAuIn", "space_group": "P-62m", "property": "dilute substitutional solute", "of": {"solute": "Ge"}, "method": {"name": "r²SCAN supercell, relaxed in a fixed cell and corrected for its strain", "program": "dft", "known_error": "In pure non-magnetic metals, plain r²SCAN missed 22 measured heats of solution by 0.13 eV on average and up to 0.5, 32 changes of volume by 0.6 Å³ and up to 3.8, with transition metals' the worst, and 18 bindings with a vacancy by 0.07 eV and up to 0.2, and all three heats at saturation were 0.3 to 0.7 eV too high; no compound was checked."}, "notes": ["One atom of Ge took the place of one of Au or In or Yb in a supercell of 54 atoms that repeats every 11.1 Å, and the atoms were relaxed in the fixed cell. Each of four unlike sites was calculated.", "An element's sites are numbered in the order in which the structure lists them.", "The values leave out spin–orbit coupling.", "The remaining notes are on the crystal's structure and ground state.", "r²SCAN binds trivalent Yb too weakly, by about 0.6 eV for each Yb atom beyond its usual error, and divalent YbCl₂ by 0.4, in our tests against measurement. It also puts Yb's filled 4f levels too high, which narrows the gap of a compound of divalent Yb or closes it."], "caution": "The crystal's structure or ground state is in some doubt; see the notes after the results.", "values": {"replaces": "Au", "site": ["Au", "2d", "1/3", "2/3", 0.5], "heat_of_solution_from_its_element_eV": -0.82, "chemical_potential_of_the_replaced_atom_for_that_heat_from_its_element_eV": -1.16, "heat_of_solution_at_saturation_eV": -0.04, "change_of_volume_Å3_per_solute_atom": -1.1}, "structure": {"cell": {"a": 7.733, "c": 3.998}, "sites": [["Yb", "3f", 0.4061, 0, 0], ["Au", "1a", 0, 0, 0], ["Au", "2d", "1/3", "2/3", 0.5], ["In", "3g", 0.7397, 0, 0.5]], "relaxed_in": "r²SCAN", "starting_structure": "a measured one from the Crystallography Open Database"}, "ground_state": {"method": "r²SCAN", "program": "dft", "energy_above_hull_meV_per_atom": 0, "magnetic_order": "none"}, "notes_on_the_results": {"notes": ["Its heat of solution on Au2 is −0.82 eV, counted from Ge (space group Fd-3m), so dissolving it gives off heat. That is for the growth of the host that favours the solute most, with a chemical potential, counted from the element at 0 K, of −1.16 eV for Au, in equilibrium with solid YbIn from the Materials Project. The heat would be −0.40 eV on Au1, −0.15 eV on In and 0.86 eV on Yb, in the growth that favours each. So those differences needn't be site preferences. The Ge prefers the site of Au2 to that of In by 0.68 eV where the host is grown poorest in Au, the site of Au2 to that of In by 0.67 eV where it is poorest in In, and the site of Au2 to that of In by 0.26 eV where it is poorest in Yb. At saturation the heat on Au2 is −0.04 eV, with chemical potentials, counted from the elements at 0 K, of −0.25 eV for Ge and −0.64 eV for Au, in equilibrium with solid Yb₃AuIn₃Ge₂. With little or no cost even then, it may dissolve far beyond the dilute limit, or form a compound that isn't listed.", "With the Ge on Au2, relaxing moves the nearest atoms: 3 In by under 0.01 Å; 6 Yb by 0.02 Å outwards. The Ge stays on the site, and as nearest neighbours has 3 In at 2.90 Å and 6 Yb at 3.10 Å. By the cell's stress and the host's bulk modulus, each atom of Ge would shrink the crystal by 1.1 Å³, or 5% of a mean atom's volume. This state has no moments, and no run started with one on the solute.", "On Au1 the Ge would change the volume by +0.8 Å³, and has 6 In at 2.86 Å and 3 Yb at 3.11 Å. On In it would change the volume by −7.4 Å³, and has 4 Au at 2.73 to 2.86 Å and 2 Yb at 3.16 Å. On Yb it would change the volume by −5.3 Å³, and has 5 Au at 2.90 to 3.20 Å and 6 In at 3.20 to 3.44 Å.", "No site between the atoms was calculated. Each cell was relaxed again after the Ge had been pushed 0.3 Å off its place, so that no symmetry could hold it. That gained no more than 0.02 eV. A lower form may still have been missed. Zero-point motion and the entropy of vibrations are left out.", "The remaining notes are on the crystal's structure and ground state.", "Learned potentials relaxed some other structures of this formula and put them higher, and DFT didn't calculate them, so one may still be lower.", "Spin–orbit coupling takes the ground state's density of states at the Fermi level from 0.95 to 1.69 per eV per atom. So large a change may come from a sharp peak, and is then unreliable."]}, "run_times": {"this_property": ["Choice of a supercell: 2 s on 16 vCPUs (Intel Xeon).", "r²SCAN single point, 11 runs: from 49 s (9 atoms, 1,050 k-points) to 4.7 min (54 atoms, 175 k-points) on 16 vCPUs, summing to 25 min.", "r²SCAN relaxation in a fixed cell, 12 runs (54 atoms, 3×3×3 k-mesh): from 39 s (4 steps) to 6.5 min (7 steps) on 16 vCPUs, summing to 27 min.", "Together these used 14 vCPU-hours.", "Its runs, timed or not, include those on the perfect crystal, but not any shared ones behind its elements' energies and its competing phases."]}}